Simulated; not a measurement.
{"formula": "AcMnPtO6", "space_group": "P312", "property": "magnetic ground state among collinear orders", "method": {"name": "r²SCAN", "program": "dft", "known_error": "On oxides and halides that come out as metals without a U in our tests, it told rightly whether a magnet has a net moment or is an antiferromagnet in 25 of 44, and gave moments to 32 of 38 that have no magnetic order."}, "notes": ["The moments are spins alone, and a site's is that within a sphere whose radius is about 0.4 of its atom's shortest bond.", "The values with spin–orbit coupling rest on a further run, with no atom moved and the spins started along c. All the others leave it out.", "The polarisation is averaged over about 0.1 eV.", "Without a U, r²SCAN can turn an insulating oxide or halide with moments into a metal.", "r²SCAN can give a metal moments that are too large, or that the real one lacks, and can choose the wrong order."], "caution": "Some of these results are doubtful; see the notes after them.", "structure": {"cell": {"a": 5.126, "c": 5.343}, "sites": [["Mn", "1a", 0, 0, 0], ["Pt", "1c", "1/3", "2/3", 0], ["Ac", "1f", "2/3", "1/3", 0.5], ["O", "6l", 0.0368, 0.3201, 0.2003]], "relaxed_in": "r²SCAN", "starting_structure": "a calculated one from the Alexandria database"}, "values": {"magnetic_order": "ferrimagnetic", "kind_of_order_is_decided_in_this_method": true, "net_moment_μB_per_formula_unit": 2.0, "magnetisation_T": 0.19, "site_moments_μB": {"Mn": 2.4, "Pt": -0.26, "O": -0.06}, "spin_polarisation_at_fermi_level_percent": 100, "whole_band_gap_of_the_insulating_spin_eV": 2.33, "with_spin_orbit": {"sizes_of_spin_moments_μB": {"Mn": 2.41, "Pt": 0.23}, "net_spin_moment_μB_per_formula_unit": 2.13}, "without_it_on_the_same_k_points": {"sizes_of_spin_moments_μB": {"Mn": 2.4, "Pt": 0.26}, "net_spin_moment_μB_per_formula_unit": 2.0}, "list_of_orders": [{"order": "parallel spins on Mn with Pt opposed", "energy_meV_per_magnetic_atom": 0}, {"order": "spins opposed in none of the Mn–Mn pairs at 5.13 Å and half at 5.34 Å", "energy_meV_per_magnetic_atom": 18.9}, {"order": "spins opposed in none of the Mn–Mn pairs at 5.13 Å and all at 5.34 Å", "energy_meV_per_magnetic_atom": 45}, {"order": "spins opposed in 2/3 of the Mn–Mn pairs at 5.13 Å and all at 5.34 Å", "energy_meV_per_magnetic_atom": 58}]}, "ground_state": {"method": "r²SCAN", "program": "dft", "energy_above_hull_meV_per_atom": 56}, "notes_on_the_results": {"notes": ["By their coarse meshes of k-points, the list's energies can be several meV off.", "This is the lowest state found from 19 collinear starts. The list's distances and energies, per Mn, are from rougher runs with fewer k-points, on the structure relaxed from parallel spins. With the full k-points, and relaxed only where that promised a gain, the best other state of short period whose large spins aren't parallel (spins opposed in none of the pairs at 5.13 Å and all at 5.34 Å) lies 45 meV per Mn higher. An order that turns over less often, as with two layers up and two down, or unevenly, as with one spin in four, lies closer to parallel spins, at +18.7 meV per Mn with the full k-points, but isn't counted as the best other state. The list leaves out further states, from +76 up.", "The Mn ions lie on a symmetry axis and, by a rough count from the net moment, may have their d level partly filled. Uniform strains that split it led to no clearly lower state, but no run started from a Jahn–Teller distortion that alternates from ion to ion. So r²SCAN could have missed a gap that needs such a distortion, or an order of the orbitals or charges.", "It is a half-metal, with its gap in the minority spin.", "Spin–orbit coupling takes the ground state's density of states at the Fermi level from 0.43 to 0.27 per eV per atom."]}}